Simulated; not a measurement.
{"formula": "LiTlThS3", "space_group": "Cmcm", "property": "refractive index and optical absorption", "method": {"name": "r²SCAN+rVV10 by independent particles, moved to HSE06's gap, without excitons, local fields, phonons or spin–orbit coupling", "program": "dft", "known_error": "In our tests on 54 crystals with direct gaps over 1.2 eV, it missed the refractive index measured below the gap by 3% on average, while Abbe numbers were about a quarter too high, and absorption near the edge was often only half the measured."}, "notes": ["If p, d or f levels of Tl form a band edge, spin–orbit coupling mixes them, which can brighten a weak or forbidden transition, though not one that parity forbids.", "The onsets share the error of HSE06's gap. In our tests on 150 semiconductors to which it gave 1 to 4 eV, HSE06 missed the measured gap by 0.3 eV on average, and was up to about 1 eV too narrow in ionic ones.", "Coordinates of k are in the reciprocal axes of the conventional cell.", "The remaining notes are on the crystal's structure and ground state.", "The gap in r²SCAN+rVV10 is typically 20 to 30% too narrow, by our tests."], "caution": "Some of these results are doubtful; see the notes after them.", "structure": {"cell": {"a": 4.18, "b": 13.298, "c": 10.841}, "sites": [["Li", "4c", 0, 0.4547, 0.25], ["Tl", "4c", 0, 0.7369, 0.25], ["Th", "4a", 0, 0, 0], ["S", "4c", 0, 0.0542, 0.25], ["S", "8f", 0, 0.3699, 0.0552]], "relaxed_in": "r²SCAN+rVV10", "starting_structure": "a calculated one from the Open Quantum Materials Database"}, "values": {"refractive_index_at_long_wavelengths": 2.47, "electronic_permittivity": 6.09, "refractive_index_at_589_nm": 2.63, "refractive_index_at_589_nm_by_polarisation": {"along a": 2.71, "along b": 2.57, "along c": 2.59}, "birefringence_at_long_wavelengths": 0.116, "birefringence_at_589_nm": 0.137, "abbe_number": 12, "onset_of_direct_absorption_at_1_per_μm_eV": 3.58, "onset_above_band_gap_eV": 0.5, "onset_of_direct_absorption_at_10_per_μm_eV": 3.86, "direct_absorption_at_589_nm_per_μm": 0, "efficiency_of_an_ideal_solar_cell_0.5_μm_thick_by_direct_absorption_percent": 1.0}, "ground_state": {"method": "r²SCAN+rVV10", "program": "dft", "energy_above_hull_meV_per_atom": 45, "magnetic_order": "none"}, "notes_on_the_results": {"notes": ["Every transition is moved up by 0.36 eV, which makes the least direct gap 3.33 eV, as in HSE06. The band gap in HSE06 is 3.08 eV, and without phonons nothing is absorbed between the two.", "The transition across r²SCAN+rVV10's least direct gap, at a point near k = (0, 0.83, 0), is weak: its Kane energy 2|p|²/m is 0.16 eV, as a mean over polarisations (0.00 along a, 0.48 along b and 0.00 along c). The first transition at that point whose mean Kane energy is 1 eV or more lies 0.64 eV higher.", "The polarisations' onsets lie close together: their spread, from where one reaches 1 per μm to where all do, is 0.06 eV.", "Up to 10 eV, the mean ε₂, smoothed by 0.1 eV, has peaks of 13 at 4.8 eV and 11 at 5.9 eV.", "Sunlight (AM1.5G) offers 1.4 mA/cm² above the band gap of 3.08 eV, of which a film 500 nm thick on a mirror, with no reflection at its front, absorbs 0.4 by direct transitions. With only the radiative loss of a perfect absorber with that gap, a film's efficiency would be 1.0%.", "Spin–orbit coupling, which is left out, narrows the least direct gap by 0.05 eV, and may move the onsets by as much."]}, "run_times": {"this_property": ["HSE06 single point with band energies (12 atoms, 48 k-points, bands at 4 k-points): 16 s on 16 vCPUs (AMD EPYC).", "r²SCAN+rVV10 single point with independent-particle optics (12 atoms, 81 k-points, 126 bands, k·p interpolation between the k-points): 2.3 min on 4 vCPUs (Intel Xeon).", "r²SCAN+rVV10 single point with independent-particle optics (12 atoms, 81 k-points, 1 k-point for the optics, 49 empty bands): 58 s on 4 vCPUs (Intel Xeon).", "Together these used 17 vCPU-minutes."]}}